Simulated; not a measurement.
{"formula": "CuTiPSe5", "space_group": "P-1", "property": "point defect", "of": {"defect": "Mn on Cu's site", "site": ["Cu", "2i", 0.447, 0.732, 0.8628]}, "method": {"name": "HSE06 supercell at one k-point, with the atoms held where r²SCAN+rVV10 left them after a search in PBEsol, and corrected for its size", "program": "VASP 6.6.1, with our DFT code for the band gap and the permittivities, and pydefect 0.10.1 for the correction", "known_error": "Twelve levels of V to Ni in five semiconductors, none an oxide or halide, lay 0.2 eV too near the valence band on average and up to 0.75."}, "notes": ["Charges from +4 to 0 were calculated, in a supercell of 96 atoms whose images lie 11.4 Å apart. There, at one mean-value k-point, away from Γ, VASP relaxed 30 defect structures with PBEsol, and then, with r²SCAN+rVV10, the best at each charge that the defect held. A relaxation stops, often at its first step in the second functional, once it is predicted to gain under 4 meV more in the first or 8 meV in the second, and that gain is counted. One that runs out of steps may have up to 50 meV left. The size correction (after Kumagai and Oba) uses a static permittivity of 6.7 to 19.0 by axis, from our DFT code's perturbation theory with r²SCAN. That functional gives this crystal a direct gap of only 0.40 eV, so the permittivity is a rough one, from a coarse k-mesh that avoids the points of high symmetry. Of two sites it is on the one that is lowest at a charge of +4, by 0.09 eV in PBEsol. Its other charges were started only there, and on another site its levels may differ.", "Only the nearest neighbours are listed, so longer bonds may be left out.", "The remaining notes are on the crystal's structure and ground state.", "r²SCAN+rVV10 puts Cu's and Ag's filled d levels too high, so such a compound's gap is typically 0.6 to 1.1 eV too narrow, and can close."], "caution": "Some of these results are doubtful; see the notes after them.", "values": {"host_band_gap_eV": 0.93, "stable_charges": [0], "further_charges_may_be_stable": true, "transition_levels": []}, "structure": {"cell": {"a": 7.29, "b": 7.202, "c": 15.276, "alpha": 78.32, "beta": 89.96, "gamma": 76.75}, "sites": [["Cu", "2i", 0.0355, 0.3471, 0.3714], ["Cu", "2i", 0.447, 0.732, 0.8628], ["Ti", "2i", 0.2256, 0.4997, 0.4998], ["Ti", "2i", 0.2727, 0.5028, 0.9999], ["P", "2i", 0.0649, 0.2148, 0.1554], ["P", "2i", 0.4636, 0.6578, 0.6478], ["Se", "2i", 0.0088, 0.4596, 0.8848], ["Se", "2i", 0.0616, 0.2289, 0.529], ["Se", "2i", 0.0925, 0.0806, 0.2943], ["Se", "2i", 0.1534, 0.8667, 0.9257], ["Se", "2i", 0.2516, 0.5549, 0.3283], ["Se", "2i", 0.275, 0.4438, 0.6717], ["Se", "2i", 0.3191, 0.1395, 0.0716], ["Se", "2i", 0.4122, 0.8996, 0.7113], ["Se", "2i", 0.4393, 0.7597, 0.4997], ["Se", "2i", 0.4754, 0.612, 0.1003]], "relaxed_in": "r²SCAN+rVV10", "starting_structure": "a guess, made by putting other elements into another crystal's structure, and relaxing or resizing it with learned potentials"}, "ground_state": {"method": "r²SCAN+rVV10", "program": "our DFT code", "energy_above_hull_meV_per_atom": 0, "magnetic_order": "none"}, "notes_on_the_results": {"notes": ["VASP then ran HSE06 on three of the defect's structures and on the perfect cell, with the atoms held. Those are the states that were stable in r²SCAN or might become so, with any other spin that lay lowest in PBEsol but that neither of the two could hold, and the hybrid hasn't tested any other charge. The valence-band top is the perfect cell's highest level, moved by r²SCAN's step from its k-point to the true top, and the gap of 0.9 eV is HSE06's by our DFT code.", "The defect is neutral at every Fermi level, with no level found in the gap. No positive state was found to be stable in the gap. No negative state was found to be stable in the gap.", "Counting from the valence-band top, the study from r²SCAN+rVV10's energies, in the same gap, has no level in the gap.", "At a charge of 0, with four unpaired electrons and 80% of the atoms' spin on one Mn, it has 4 Se at 2.46 to 2.54 Å and 1 Ti at 3.05 Å, where Cu had 4 Se at 2.36 to 2.42 Å and 1 Ti at 2.88 Å.", "In HSE06 some of the charge is in a band at a charge of +2, so that state is left out.", "Where Mn has a partly filled d or f shell, its levels are less sure, since its structures and spins come from semilocal functionals, and a hybrid too can misplace such a shell. No run was made at a negative charge, since the search stops where PBEsol shows no level of the defect's own for more electrons, so such a state isn't ruled out."]}, "run_times": {"this_property": ["Our DFT code, r²SCAN single point, 2 runs (32 atoms): 12 s (16 k-points) and 31 s (60 k-points) on 16 vCPUs (AMD EPYC).", "Our DFT code, r²SCAN single point with band energies, 3 runs (32 atoms): from 21 s (24 k-points, bands at 4 k-points) to 87 s (36 k-points, bands at 134 k-points) on 16 vCPUs, summing to 2.4 min.", "Our DFT code, HSE06 single point with band energies (32 atoms, 12 k-points, bands at 2 k-points): 5.8 min on 32 vCPUs (Intel Xeon).", "Our DFT code, HSE06 single point (32 atoms, 12 k-points): 4.2 min on 32 vCPUs (Intel Xeon).", "Our DFT code, r²SCAN DFPT permittivity and Born charges with their ground state (32 atoms, 12 k-points): 32 min on 16 vCPUs (AMD EPYC).", "Our DFT code, r²SCAN DFPT Γ-point phonons with their ground state (32 atoms, 12 k-points): 2.6 min on 16 vCPUs (AMD EPYC).", "pydefect, finite-size charge corrections, 28 runs: 2 to 4 s each on 4 vCPUs, summing to 64 s.", "Its runs, timed or not, include those on the perfect crystal, and the semilocal search for the defect's structures."]}}